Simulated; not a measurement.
{"reaction": "IrCp(CO)(CNMe) → IrCp(CNMe) + CO", "what": "Loss of CO from carbonyl(cyclopentadienyl)(methyl isocyanide)iridium as a neutral molecule, in the gas", "ligands": {"Cp": "cyclopentadienyl", "CO": "carbonyl", "CNMe": "methyl isocyanide"}, "about": "Each species is calculated as one uncharged molecule in vacuum, in its lowest form found, whatever its form in a real solid, liquid or vapour. Molecules are chosen to fill series, and some have never been made.", "series": ["Loss of CO from MCp(CO)(CNMe) as a neutral molecule, in the gas", "Loss of CO from IrCp(CO)Z (Z neutral) as a neutral molecule, in the gas"], "method": {"program": "The DFT code, in Gaussian basis sets, with all electrons and scalar relativity (X2C).", "structures": "Shapes, conformers and spins were searched with the learned potential OrbMol-v2. The lowest few of each spin were then relaxed in PBE0-D3(BJ), which also gave the harmonic vibrations. That used x2c-TZVPPall on C and H, and the energies' basis on other atoms.", "energies": "Single points on those structures, each with a search for lower electronic states, in x2c-TZVPPall (quadruple zeta from K on) with added diffuse functions, and with no counterpoise correction. Open shells are unrestricted, and so is a singlet where that lowers it. Each species has the spin that is lowest in ωB97M-V, which is the main method. ωB97M(2) is a double hybrid. Its second-order term can fail badly for a partly filled d shell, above all in the first row.", "CCSD(T)": "On restricted Hartree–Fock orbitals, in x2c-TZVPPall, plus MP2's change on going to x2c-QZVPPall with added diffuse functions. Hf to Hg instead have cc-pwCVTZ-PP and cc-pwCVQZ-PP, with core potentials. The valence is correlated, with any shells just under it, and the rest is frozen. It isn't extrapolated to a complete basis.", "thermal_terms": "An ideal gas at 1 bar, of rigid rotors with PBE0-D3(BJ)'s unscaled harmonic vibrations. The entropy of modes under about 100 cm⁻¹ is damped by Grimme's formula. Only one conformer counts, so entropies and free energies of floppy molecules are rough. All the methods share these terms, and the spin–orbit shift.", "charges_and_bond_orders": "Intrinsic charges and spin populations come from the DFT code's own form of intrinsic atomic orbitals, and bond orders are Wiberg–Mayer indices in similar orbitals.", "spin_orbit_coupling": "Its shift is that of self-consistent two-component PBE0, in a triple-zeta basis with spin–orbit core potentials on heavy atoms. A light degenerate radical has its first-order lowering instead, and a free F, Cl or Br atom has its hydride's shift plus that lowering (an atom's from the DFT code's built-in PBE atom)."}, "check_against_measurements": "This reaction counts as unchecked, as the check had too few cases like it. On 25 measured binding enthalpies of neutral ligands (mostly CO on transition metals, and amines and ethers on group 13), ωB97M-V is off by a mean of 13 kJ/mol (12%), and misses the marks that were set beforehand.", "check_of_the_search": "Of 139 random reactions that were searched again, with 2.5 times the effort and other random starts, 0 of 263 species and 2 of 32 saddles came out over 4 kJ/mol lower. The largest fall in a barrier was 41 kJ/mol (13%). The reaction enthalpies moved by a mean of 0.1 kJ/mol (0.04%). That leaves out 1 whose repeat hadn't ended.", "doubts": ["Some of these results are doubtful; see the notes after them."], "products_less_reactants": {"enthalpy_at_298_K_kJ_per_mol": {"ωB97M-V": 273.3, "PBE0-D3(BJ)": 302.6, "r²SCAN-D4": 307.7, "ωB97M(2)": 301.1, "CCSD(T)": 289.0}, "agreement": "The 5 values agree on its sign. They span 34 kJ/mol, or 13% of ωB97M-V's.", "its_parts_kJ_per_mol": {"ωB97M-V electronic energy": 290.8, "spin–orbit shift": -8.3, "PBE0-D3(BJ) zero-point energy": -14.0, "heating to 298 K": 4.9}, "PBE0-D3(BJ)_entropy_at_298_K_J_per_mol_K": 175, "ωB97M-V_Gibbs_energy_at_1_bar_kJ_per_mol": {"298 K": 221, "500 K": 186, "700 K": 151}, "D3(BJ)_dispersion's_part_of_PBE0's_value_kJ_per_mol": 9.8}, "the_broken_bond_in_PBE0-D3(BJ)": {"ligand": "CO", "distances_Å": {"Ir–C": 1.831}, "bond_order": 1.18, "relaxed_force_constant_N_per_m": 453, "ligand's_intrinsic_charge_e": -0.16, "ligand's_Bader_charge_e": -0.22, "electronic_energy_to_part_the_unrelaxed_fragments_kJ_per_mol": 336, "their_relaxation_afterwards_kJ_per_mol": {"the rest": -12, "the ligand": -4}}, "ceilings_on_the_rate": {"method": "A rough ceiling, as no path was searched: the equilibrium constant, times the rate at which the two products would rejoin if every collision of hard spheres 5 Å across did so, and at most kT/h. A barrier to rejoining, a change of spin or the need to line up makes the real rate lower, perhaps by powers of ten. It's the forward rate alone, in the high-pressure limit, so a small molecule at a reactor's pressure can be far slower, and a surface far faster. The rates aren't checked against measurements, and an error of 10 kJ/mol changes one 8-fold at 300 °C. The methods share their entropies, whose error can be tenfold too, and isn't in the spread.", "200 °C": {"log10_of_the_rate_per_s": {"ωB97M-V": -11.2, "PBE0-D3(BJ)": -14.4, "r²SCAN-D4": -14.9, "ωB97M(2)": -14.2, "CCSD(T)": -12.9}, "spread_across_methods_in_powers_of_ten": 3.8, "in_ωB97M-V": {"set_by": "the products' parting", "ΔH_kJ_per_mol": 273, "log10_of_the_prefactor_of_exp(−ΔH/RT)_per_s": 19.0}}, "300 °C": {"log10_of_the_rate_per_s": {"ωB97M-V": -5.9, "PBE0-D3(BJ)": -8.6, "r²SCAN-D4": -9.1, "ωB97M(2)": -8.5, "CCSD(T)": -7.4}, "spread_across_methods_in_powers_of_ten": 3.1, "in_ωB97M-V": {"set_by": "the products' parting", "ΔH_kJ_per_mol": 272, "log10_of_the_prefactor_of_exp(−ΔH/RT)_per_s": 18.9}}, "400 °C": {"log10_of_the_rate_per_s": {"ωB97M-V": -2.3, "PBE0-D3(BJ)": -4.6, "r²SCAN-D4": -4.9, "ωB97M(2)": -4.4, "CCSD(T)": -3.5}, "spread_across_methods_in_powers_of_ten": 2.7, "in_ωB97M-V": {"set_by": "the products' parting", "ΔH_kJ_per_mol": 272, "log10_of_the_prefactor_of_exp(−ΔH/RT)_per_s": 18.8}}}, "species": [{"species": "IrCp(CO)(CNMe)", "name": "carbonyl(cyclopentadienyl)(methyl isocyanide)iridium", "formula": "C8H8IrNO", "spin": "singlet", "spins_tried": ["singlet", "triplet"], "starts_relaxed": {"by the learned potential": 38, "by DFT, until clearly higher": 2}, "in_PBE0-D3(BJ)": {"bonds_to_the_centre": [{"ligand": "Cp", "count": 1, "binds": "by 5 of its 5 possible donor atoms", "distances_Å": {"Ir–C": [2.242, 2.26, 2.274, 2.283, 2.288]}, "sum_of_those_bonds'_orders": 1.05, "ligand's_intrinsic_charge_e": -0.41}, {"ligand": "CO", "count": 1, "distances_Å": {"Ir–C": 1.831}, "bond_order": 1.18, "relaxed_force_constant_N_per_m": 453, "ligand's_intrinsic_charge_e": -0.16}, {"ligand": "CNMe", "count": 1, "distances_Å": {"Ir–C": 1.863}, "bond_order": 1.06, "relaxed_force_constant_N_per_m": 383, "ligand's_intrinsic_charge_e": -0.05}], "angles_degrees": {"C–Ir–C": [87], "C–Ir–Cp": [135, 138]}, "centre's_charge_e": {"intrinsic": 0.62, "Bader": 0.53}, "dipole_moment_D": 3.09, "highest_filled_level_eV": -5.46, "orbital_gap_eV": 5.05, "zero_point_energy_kJ_per_mol": 370.4, "entropy_at_298_K_J_per_mol_K": 461, "strongest_harmonic_infrared_bands_[cm⁻¹,km/mol]": [[819, 63], [1445, 67], [2070, 1100], [2164, 1234], [3046, 76]], "atoms_Å": "Ir 0.000 0.000 0.000; C -0.918 0.049 2.090; C 0.485 0.293 2.169; C 0.775 1.530 1.515; C -0.435 2.011 0.968; C -1.478 1.093 1.315; H -1.446 -0.788 2.515; H 1.201 -0.328 2.683; H 1.743 1.996 1.434; H -0.556 2.915 0.394; H -2.518 1.195 1.049; C -0.695 -0.098 -1.691; O -1.132 -0.164 -2.753; C 1.193 -1.334 -0.517; N 1.912 -2.225 -0.813; C 3.148 -2.617 -1.390; H 2.961 -3.180 -2.305; H 3.767 -1.748 -1.626; H 3.688 -3.266 -0.700"}}, {"species": "IrCp(CNMe)", "name": "(cyclopentadienyl)(methyl isocyanide)iridium", "formula": "C7H8IrN", "spin": "triplet", "⟨S²⟩_in_ωB97M-V": 2.007, "spins_tried": ["singlet", "triplet"], "electronic_energies_of_other_low_spins_over_this_one_kJ_per_mol": {"singlet": {"ωB97M-V": 8.6, "PBE0-D3(BJ)": 6.1, "r²SCAN-D4": 4.7, "ωB97M(2)": -1.7}}, "starts_relaxed": {"by the learned potential": 98, "by DFT, until clearly higher": 2}, "in_PBE0-D3(BJ)": {"bonds_to_the_centre": [{"ligand": "Cp", "count": 1, "binds": "by 5 of its 5 possible donor atoms", "distances_Å": {"Ir–C": [2.222, 2.231, 2.232, 2.253, 2.253]}, "sum_of_those_bonds'_orders": 1.58, "ligand's_intrinsic_charge_e": -0.38}, {"ligand": "CNMe", "count": 1, "distances_Å": {"Ir–C": 1.88}, "bond_order": 1.08, "relaxed_force_constant_N_per_m": 362, "ligand's_intrinsic_charge_e": -0.05}], "angles_degrees": {"C–Ir–Cp": [143]}, "centre's_charge_e": {"intrinsic": 0.43, "Bader": 0.31}, "centre's_intrinsic_spin_population": 1.31, "dipole_moment_D": 2.73, "highest_filled_level_eV": -4.77, "orbital_gap_eV": 2.8, "zero_point_energy_kJ_per_mol": 343.0, "entropy_at_298_K_J_per_mol_K": 438, "strongest_harmonic_infrared_bands_[cm⁻¹,km/mol]": [[813, 55], [1020, 27], [1450, 99], [2219, 1579], [3039, 82]], "atoms_Å": "Ir 0.000 0.000 0.000; C 1.944 -0.752 0.772; C 1.908 0.662 0.949; C 1.832 1.268 -0.336; C 1.817 0.229 -1.311; C 1.885 -1.016 -0.628; H 2.025 -1.489 1.555; H 1.937 1.185 1.892; H 1.784 2.326 -0.534; H 1.758 0.361 -2.380; H 1.894 -1.990 -1.090; C -1.579 0.719 -0.725; N -2.542 1.189 -1.203; C -3.731 1.720 -1.721; H -4.125 2.490 -1.054; H -3.554 2.166 -2.701; H -4.483 0.935 -1.826"}}, {"species": "CO", "name": "carbon monoxide", "formula": "CO", "smiles": "[C-]#[O+]", "spin": "singlet"}], "notes_on_the_results": {"doubts": ["The methods disagree on the spin of IrCp(CNMe): the singlet is lower in ωB97M(2). Every value is for the triplet."]}, "run_times": ["search over shapes, conformers and spins, with the learned potential OrbMol-v2, 3 runs (2 to 19 atoms): 11 to 261 s each on 4 vCPUs (AMD EPYC, Intel Xeon).", "PBE0-D3(BJ) relaxations and vibrations, in the DFT code, 2 runs (17 to 19 atoms): 577 to 1,233 s each on 8 vCPUs (AMD EPYC).", "single points in four functionals, with PBE0's charges and bond orders, in the DFT code, 3 runs (17 to 19 atoms): 212 to 405 s each on 8 vCPUs (AMD EPYC).", "PBE0-D3(BJ) relaxations and vibrations, in the DFT code (2 atoms): 6 s on 4 vCPUs (AMD EPYC).", "single points in four functionals, with PBE0's charges and bond orders, in the DFT code (2 atoms): 9 s on 4 vCPUs (AMD EPYC).", "PBE0 single points without and with spin–orbit coupling, in the DFT code, 2 runs (17 to 19 atoms): 16 to 83 s each on 8 vCPUs (AMD EPYC).", "CCSD(T) in a triple-zeta basis, and MP2 in a quadruple-zeta one, in the DFT code (19 atoms): 26 s on one H200.", "CCSD(T) in a triple-zeta basis, and MP2 in a quadruple-zeta one, in the DFT code (17 atoms): 87 s on one H100.", "PBE0 single points without and with spin–orbit coupling, in the DFT code (2 atoms): 3 s on 4 vCPUs (AMD EPYC).", "CCSD(T) in a triple-zeta basis, and MP2 in a quadruple-zeta one, in the DFT code (2 atoms): 3 s on 4 vCPUs (AMD EPYC).", "PBE0-D3(BJ) single points of the two unrelaxed fragments, in the DFT code (17 atoms): 18 s on 8 vCPUs (AMD EPYC)."]}